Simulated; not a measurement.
{"formula": "Li3FeF6", "space_group": "Pna2_1", "property": "infrared spectrum", "method": {"name": "r²SCAN+U (U = 2.5 eV on Fe), from the harmonic vibrations at Γ and the Born charges, with those charges from Berry phases, and with the electronic permittivity in HSE06", "program": "dft", "known_error": "In our tests of r²SCAN on 200 measured infrared and Raman lines of 41 crystals, half of the frequencies were within 1.6% and nine in ten within 7%, soft ones worst, but no intensity was compared with a measurement; none of those tests was on a magnet."}, "notes": ["In our tests HSE06's electronic permittivity was 5% below the measured one in MnO, and 7 to 25% below PBEsol+U's in four oxides.", "By symmetry, the optical modes are 30A2, seen in Raman spectra alone; and 29A1 + 29B1 + 29B2, seen in both Raman and infrared spectra.", "Only a few kinds of bond are examined in naming a mode's motion, so it may also stretch others.", "The lines are at their harmonic, transverse frequencies. Stability away from Γ wasn't calculated. Intensities are areas, averaged over directions and for a mole of the formula as it's written. A relative one has the largest as 100, and is null where symmetry forbids the line. Brackets give the direction of the field that is absorbed. Only the main shares of the kinetic energy are given.", "The remaining notes are on the crystal's structure and ground state.", "In our tests on five chlorides and bromides, the gap in r²SCAN with a U was up to 1.5 eV too narrow. We have tested no fluoride, whose gap may be several eV too narrow.", "r²SCAN+U can choose the wrong magnetic order, or give one to a crystal that really has none."], "caution": "Some of these results are doubtful; see the notes after them.", "structure": {"cell": {"a": 9.52, "b": 8.434, "c": 5.003}, "sites": [["Li", "4a", 0.1026, 0.0524, 0], ["Li", "4a", 0.1247, 0.6373, 0.4916], ["Li", "4a", 0.1489, 0.4481, 0.9979], ["Fe", "4a", 0.1287, 0.2587, 0.4985], ["F", "4a", 0.0095, 0.4187, 0.675], ["F", "4a", 0.0205, 0.0918, 0.656], ["F", "4a", 0.0228, 0.2556, 0.1679], ["F", "4a", 0.2305, 0.4409, 0.3512], ["F", "4a", 0.2412, 0.2659, 0.819], ["F", "4a", 0.2489, 0.6092, 0.8155]], "relaxed_in": "r²SCAN+U (U = 2.5 eV on Fe)", "starting_structure": "a calculated one from the Materials Cloud three-dimensional crystals database, as copied in the data set Massive Atomic Diversity"}, "values": {"infrared_active_lines": 87, "strongest_line_cm-1": 470, "its_intensity_km_per_mol": 262, "total_intensity_km_per_mol": 3280, "highest_polar_longitudinal_frequency_cm-1": 647, "lines": [{"frequency_cm-1": 72, "symmetry": "A1 (∥ c)", "relative_intensity": 1, "raman_active": true, "kinetic_energy": "F 70%, Fe 25%"}, {"frequency_cm-1": 82, "symmetry": "B2 (∥ b)", "relative_intensity": 2, "raman_active": true, "kinetic_energy": "F 82%"}, {"frequency_cm-1": 87, "symmetry": "A2", "relative_intensity": null, "raman_active": true, "kinetic_energy": "F 62%, Fe 29%"}, {"frequency_cm-1": 92, "symmetry": "B2 (∥ b)", "relative_intensity": 1, "raman_active": true, "kinetic_energy": "F 64%, Fe 25%"}, {"frequency_cm-1": 97, "symmetry": "B1 (∥ a)", "relative_intensity": 0, "raman_active": true, "kinetic_energy": "F 69%, Fe 26%"}, {"frequency_cm-1": 102, "symmetry": "A1 (∥ c)", "relative_intensity": 3, "raman_active": true, "kinetic_energy": "F 57%, Fe 30%"}, {"frequency_cm-1": 109, "symmetry": "A2", "relative_intensity": null, "raman_active": true, "kinetic_energy": "F 53%, Fe 40%"}, {"frequency_cm-1": 113, "symmetry": "B1 (∥ a)", "relative_intensity": 3, "raman_active": true, "kinetic_energy": "F 62%, Fe 31%"}, {"frequency_cm-1": 122, "symmetry": "B2 (∥ b)", "relative_intensity": 2, "raman_active": true, "kinetic_energy": "F 57%, Fe 41%"}, {"frequency_cm-1": 126, "symmetry": "A2", "relative_intensity": null, "raman_active": true, "kinetic_energy": "F 84%"}, {"frequency_cm-1": 132, "symmetry": "A1 (∥ c)", "relative_intensity": 0, "raman_active": true, "kinetic_energy": "F 75%, Fe 16%"}, {"frequency_cm-1": 135, "symmetry": "A1 (∥ c)", "relative_intensity": 2, "raman_active": true, "kinetic_energy": "F 87%"}, {"frequency_cm-1": 147, "symmetry": "A2", "relative_intensity": null, "raman_active": true, "kinetic_energy": "F 93%"}, {"frequency_cm-1": 152, "symmetry": "B1 (∥ a)", "relative_intensity": 1, "raman_active": true, "kinetic_energy": "F 84%"}, {"frequency_cm-1": 154, "symmetry": "B1 (∥ a)", "relative_intensity": 2, "raman_active": true, "kinetic_energy": "F 85%"}, {"frequency_cm-1": 157, "symmetry": "B2 (∥ b)", "relative_intensity": 12, "raman_active": true, "kinetic_energy": "F 86%"}, {"frequency_cm-1": 161, "symmetry": "A2", "relative_intensity": null, "raman_active": true, "kinetic_energy": "F 72%, Fe 24%"}, {"frequency_cm-1": 167, "symmetry": "B1 (∥ a)", "relative_intensity": 9, "raman_active": true, "kinetic_energy": "F 75%, Li 18%"}, {"frequency_cm-1": 168, "symmetry": "A1 (∥ c)", "relative_intensity": 12, "raman_active": true, "kinetic_energy": "F 88%"}, {"frequency_cm-1": 171, "symmetry": "B2 (∥ b)", "relative_intensity": 5, "raman_active": true, "kinetic_energy": "F 84%"}, {"frequency_cm-1": 174, "symmetry": "A2", "relative_intensity": null, "raman_active": true, "kinetic_energy": "F 69%, Fe 18%"}, {"frequency_cm-1": 177, "symmetry": "A2", "relative_intensity": null, "raman_active": true, "kinetic_energy": "F 81%"}, {"frequency_cm-1": 177, "symmetry": "A1 (∥ c)", "relative_intensity": 2, "raman_active": true, "kinetic_energy": "F 83%"}, {"frequency_cm-1": 182, "symmetry": "A1 (∥ c)", "relative_intensity": 4, "raman_active": true, "kinetic_energy": "F 63%, Fe 21%, Li 16%"}, {"frequency_cm-1": 186, "symmetry": "A2", "relative_intensity": null, "raman_active": true, "kinetic_energy": "F 86%"}, {"frequency_cm-1": 188, "symmetry": "B1 (∥ a)", "relative_intensity": 0, "raman_active": true, "kinetic_energy": "F 89%"}, {"frequency_cm-1": 199, "symmetry": "B1 (∥ a)", "relative_intensity": 0, "raman_active": true, "kinetic_energy": "F 81%, Li 15%"}, {"frequency_cm-1": 202, "symmetry": "A1 (∥ c)", "relative_intensity": 11, "raman_active": true, "kinetic_energy": "F 79%, Li 17%"}, {"frequency_cm-1": 203, "symmetry": "B2 (∥ b)", "relative_intensity": 0, "raman_active": true, "kinetic_energy": "F 85%"}, {"frequency_cm-1": 210, "symmetry": "B2 (∥ b)", "relative_intensity": 1, "raman_active": true, "kinetic_energy": "F 63%, Li 33%"}, {"frequency_cm-1": 210, "symmetry": "B1 (∥ a)", "relative_intensity": 32, "raman_active": true, "kinetic_energy": "F 58%, Li 32%"}, {"frequency_cm-1": 217, "symmetry": "A2", "relative_intensity": null, "raman_active": true, "kinetic_energy": "F 70%, Li 21%"}, {"frequency_cm-1": 222, "symmetry": "A2", "relative_intensity": null, "raman_active": true, "kinetic_energy": "F 74%, Li 18%"}, {"frequency_cm-1": 224, "symmetry": "B1 (∥ a)", "relative_intensity": 3, "raman_active": true, "kinetic_energy": "F 55%, Fe 29%, Li 16%"}, {"frequency_cm-1": 229, "symmetry": "A2", "relative_intensity": null, "raman_active": true, "kinetic_energy": "F 64%, Li 32%"}, {"frequency_cm-1": 231, "symmetry": "B2 (∥ b)", "relative_intensity": 15, "raman_active": true, "kinetic_energy": "F 81%, Li 16%"}, {"frequency_cm-1": 231, "symmetry": "A1 (∥ c)", "relative_intensity": 14, "raman_active": true, "kinetic_energy": "Li 49%, F 45%"}, {"frequency_cm-1": 234, "symmetry": "B1 (∥ a)", "relative_intensity": 20, "raman_active": true, "kinetic_energy": "F 61%, Li 29%"}, {"frequency_cm-1": 240, "symmetry": "A2", "relative_intensity": null, "raman_active": true, "kinetic_energy": "F 64%, Li 32%"}, {"frequency_cm-1": 240, "symmetry": "B2 (∥ b)", "relative_intensity": 70, "raman_active": true, "kinetic_energy": "F 73%, Li 17%"}, {"frequency_cm-1": 241, "symmetry": "A1 (∥ c)", "relative_intensity": 10, "raman_active": true, "kinetic_energy": "F 74%, Li 24%"}, {"frequency_cm-1": 246, "symmetry": "A2", "relative_intensity": null, "raman_active": true, "kinetic_energy": "F 92%"}, {"frequency_cm-1": 251, "symmetry": "A1 (∥ c)", "relative_intensity": 0, "raman_active": true, "kinetic_energy": "F 79%, Li 17%"}, {"frequency_cm-1": 255, "symmetry": "B1 (∥ a)", "relative_intensity": 3, "raman_active": true, "kinetic_energy": "F 68%, Li 26%"}, {"frequency_cm-1": 257, "symmetry": "B2 (∥ b)", "relative_intensity": 0, "raman_active": true, "kinetic_energy": "F 78%, Li 18%"}, {"frequency_cm-1": 258, "symmetry": "B2 (∥ b)", "relative_intensity": 10, "raman_active": true, "kinetic_energy": "F 65%, Li 31%"}, {"frequency_cm-1": 259, "symmetry": "B1 (∥ a)", "relative_intensity": 11, "raman_active": true, "kinetic_energy": "Li 63%, F 35%", "motion": "stretches Li–F"}, {"frequency_cm-1": 260, "symmetry": "A2", "relative_intensity": null, "raman_active": true, "kinetic_energy": "Li 48%, F 44%", "motion": "stretches Li–F"}, {"frequency_cm-1": 267, "symmetry": "A1 (∥ c)", "relative_intensity": 94, "raman_active": true, "kinetic_energy": "F 54%, Li 30%, Fe 16%", "motion": "stretches Li–F"}, {"frequency_cm-1": 273, "symmetry": "B2 (∥ b)", "relative_intensity": 30, "raman_active": true, "kinetic_energy": "F 48%, Li 43%", "motion": "stretches Li–F"}, {"frequency_cm-1": 276, "symmetry": "B1 (∥ a)", "relative_intensity": 5, "raman_active": true, "kinetic_energy": "F 61%, Li 38%", "motion": "stretches Li–F"}, {"frequency_cm-1": 277, "symmetry": "A1 (∥ c)", "relative_intensity": 0, "raman_active": true, "kinetic_energy": "F 55%, Li 40%"}, {"frequency_cm-1": 286, "symmetry": "A1 (∥ c)", "relative_intensity": 8, "raman_active": true, "kinetic_energy": "F 67%, Li 25%"}, {"frequency_cm-1": 286, "symmetry": "B1 (∥ a)", "relative_intensity": 0, "raman_active": true, "kinetic_energy": "F 65%, Li 24%"}, {"frequency_cm-1": 287, "symmetry": "A2", "relative_intensity": null, "raman_active": true, "kinetic_energy": "Li 52%, F 39%", "motion": "stretches Li–F"}, {"frequency_cm-1": 287, "symmetry": "B2 (∥ b)", "relative_intensity": 19, "raman_active": true, "kinetic_energy": "F 55%, Li 24%, Fe 21%"}, {"frequency_cm-1": 288, "symmetry": "B2 (∥ b)", "relative_intensity": 11, "raman_active": true, "kinetic_energy": "Li 51%, F 40%", "motion": "stretches Li–F"}, {"frequency_cm-1": 293, "symmetry": "B1 (∥ a)", "relative_intensity": 4, "raman_active": true, "kinetic_energy": "F 64%, Li 27%", "motion": "stretches Li–F"}, {"frequency_cm-1": 295, "symmetry": "A1 (∥ c)", "relative_intensity": 5, "raman_active": true, "kinetic_energy": "Li 58%, F 37%", "motion": "stretches Li–F"}, {"frequency_cm-1": 296, "symmetry": "B2 (∥ b)", "relative_intensity": 0, "raman_active": true, "kinetic_energy": "F 82%"}, {"frequency_cm-1": 302, "symmetry": "A1 (∥ c)", "relative_intensity": 18, "raman_active": true, "kinetic_energy": "F 74%, Li 15%"}, {"frequency_cm-1": 302, "symmetry": "A2", "relative_intensity": null, "raman_active": true, "kinetic_energy": "F 80%, Li 17%"}, {"frequency_cm-1": 312, "symmetry": "B1 (∥ a)", "relative_intensity": 59, "raman_active": true, "kinetic_energy": "F 49%, Li 43%", "motion": "stretches Li–F"}, {"frequency_cm-1": 317, "symmetry": "A2", "relative_intensity": null, "raman_active": true, "kinetic_energy": "Li 74%, F 17%", "motion": "stretches Li–F"}, {"frequency_cm-1": 324, "symmetry": "A1 (∥ c)", "relative_intensity": 0, "raman_active": true, "kinetic_energy": "F 59%, Li 38%", "motion": "stretches Li–F"}, {"frequency_cm-1": 324, "symmetry": "B2 (∥ b)", "relative_intensity": 7, "raman_active": true, "kinetic_energy": "F 54%, Li 44%", "motion": "stretches Li–F"}, {"frequency_cm-1": 330, "symmetry": "B2 (∥ b)", "relative_intensity": 33, "raman_active": true, "kinetic_energy": "Li 60%, F 33%", "motion": "stretches Li–F"}, {"frequency_cm-1": 332, "symmetry": "A2", "relative_intensity": null, "raman_active": true, "kinetic_energy": "Li 56%, F 43%", "motion": "stretches Li–F"}, {"frequency_cm-1": 333, "symmetry": "B1 (∥ a)", "relative_intensity": 22, "raman_active": true, "kinetic_energy": "F 68%, Li 31%", "motion": "stretches Li–F"}, {"frequency_cm-1": 345, "symmetry": "A1 (∥ c)", "relative_intensity": 0, "raman_active": true, "kinetic_energy": "F 54%, Li 45%", "motion": "stretches Li–F"}, {"frequency_cm-1": 352, "symmetry": "A2", "relative_intensity": null, "raman_active": true, "kinetic_energy": "Li 49%, F 49%", "motion": "stretches Li–F"}, {"frequency_cm-1": 354, "symmetry": "B2 (∥ b)", "relative_intensity": 48, "raman_active": true, "kinetic_energy": "Li 51%, F 47%", "motion": "stretches Li–F"}, {"frequency_cm-1": 356, "symmetry": "A2", "relative_intensity": null, "raman_active": true, "kinetic_energy": "Li 58%, F 41%", "motion": "stretches Li–F"}, {"frequency_cm-1": 357, "symmetry": "B1 (∥ a)", "relative_intensity": 0, "raman_active": true, "kinetic_energy": "Li 58%, F 39%", "motion": "stretches Li–F"}, {"frequency_cm-1": 362, "symmetry": "A1 (∥ c)", "relative_intensity": 29, "raman_active": true, "kinetic_energy": "Li 67%, F 32%", "motion": "stretches Li–F"}, {"frequency_cm-1": 363, "symmetry": "B2 (∥ b)", "relative_intensity": 19, "raman_active": true, "kinetic_energy": "Li 55%, F 41%", "motion": "stretches Li–F"}, {"frequency_cm-1": 372, "symmetry": "B1 (∥ a)", "relative_intensity": 7, "raman_active": true, "kinetic_energy": "F 76%, Li 24%"}, {"frequency_cm-1": 375, "symmetry": "A1 (∥ c)", "relative_intensity": 36, "raman_active": true, "kinetic_energy": "Li 56%, F 35%", "motion": "stretches Li–F"}, {"frequency_cm-1": 376, "symmetry": "A2", "relative_intensity": null, "raman_active": true, "kinetic_energy": "Li 50%, F 45%", "motion": "stretches Li–F"}, {"frequency_cm-1": 379, "symmetry": "B1 (∥ a)", "relative_intensity": 0, "raman_active": true, "kinetic_energy": "F 72%, Li 28%"}, {"frequency_cm-1": 380, "symmetry": "B2 (∥ b)", "relative_intensity": 0, "raman_active": true, "kinetic_energy": "F 55%, Li 40%", "motion": "stretches Li–F"}, {"frequency_cm-1": 389, "symmetry": "A2", "relative_intensity": null, "raman_active": true, "kinetic_energy": "F 70%, Li 30%"}, {"frequency_cm-1": 393, "symmetry": "B2 (∥ b)", "relative_intensity": 1, "raman_active": true, "kinetic_energy": "F 72%, Li 26%"}, {"frequency_cm-1": 402, "symmetry": "A1 (∥ c)", "relative_intensity": 31, "raman_active": true, "kinetic_energy": "F 59%, Li 31%"}, {"frequency_cm-1": 410, "symmetry": "A1 (∥ c)", "relative_intensity": 47, "raman_active": true, "kinetic_energy": "F 62%, Li 37%"}, {"frequency_cm-1": 410, "symmetry": "B1 (∥ a)", "relative_intensity": 3, "raman_active": true, "kinetic_energy": "Li 78%, F 20%", "motion": "stretches Li–F"}, {"frequency_cm-1": 411, "symmetry": "B2 (∥ b)", "relative_intensity": 27, "raman_active": true, "kinetic_energy": "Li 49%, F 49%", "motion": "stretches Li–F"}, {"frequency_cm-1": 418, "symmetry": "A2", "relative_intensity": null, "raman_active": true, "kinetic_energy": "F 70%, Li 30%"}, {"frequency_cm-1": 419, "symmetry": "B1 (∥ a)", "relative_intensity": 51, "raman_active": true, "kinetic_energy": "Li 50%, F 47%", "motion": "stretches Li–F"}, {"frequency_cm-1": 427, "symmetry": "A1 (∥ c)", "relative_intensity": 25, "raman_active": true, "kinetic_energy": "Li 83%, F 16%", "motion": "stretches Li–F"}, {"frequency_cm-1": 434, "symmetry": "B1 (∥ a)", "relative_intensity": 11, "raman_active": true, "kinetic_energy": "Li 63%, F 34%", "motion": "stretches Li–F"}, {"frequency_cm-1": 435, "symmetry": "A2", "relative_intensity": null, "raman_active": true, "kinetic_energy": "Li 50%, F 49%", "motion": "stretches Li–F"}, {"frequency_cm-1": 438, "symmetry": "A1 (∥ c)", "relative_intensity": 8, "raman_active": true, "kinetic_energy": "F 56%, Li 41%", "motion": "stretches Li–F and Fe–F"}, {"frequency_cm-1": 439, "symmetry": "B2 (∥ b)", "relative_intensity": 4, "raman_active": true, "kinetic_energy": "Li 66%, F 30%", "motion": "stretches Li–F"}, {"frequency_cm-1": 449, "symmetry": "B2 (∥ b)", "relative_intensity": 16, "raman_active": true, "kinetic_energy": "F 46%, Li 41%"}, {"frequency_cm-1": 450, "symmetry": "A2", "relative_intensity": null, "raman_active": true, "kinetic_energy": "Li 65%, F 35%", "motion": "stretches Li–F"}, {"frequency_cm-1": 458, "symmetry": "A1 (∥ c)", "relative_intensity": 14, "raman_active": true, "kinetic_energy": "F 45%, Li 42%", "motion": "stretches Li–F and Fe–F"}, {"frequency_cm-1": 466, "symmetry": "B2 (∥ b)", "relative_intensity": 42, "raman_active": true, "kinetic_energy": "F 48%, Li 45%", "motion": "stretches Li–F"}, {"frequency_cm-1": 469, "symmetry": "B2 (∥ b)", "relative_intensity": 45, "raman_active": true, "kinetic_energy": "F 48%, Li 36%, Fe 16%", "motion": "stretches Fe–F and Li–F"}, {"frequency_cm-1": 470, "symmetry": "B1 (∥ a)", "relative_intensity": 100, "raman_active": true, "kinetic_energy": "F 61%, Fe 22%, Li 17%", "motion": "stretches Fe–F"}, {"frequency_cm-1": 474, "symmetry": "A2", "relative_intensity": null, "raman_active": true, "kinetic_energy": "Li 49%, F 36%"}, {"frequency_cm-1": 475, "symmetry": "B1 (∥ a)", "relative_intensity": 4, "raman_active": true, "kinetic_energy": "F 72%, Li 16%", "motion": "stretches Fe–F"}, {"frequency_cm-1": 491, "symmetry": "B1 (∥ a)", "relative_intensity": 24, "raman_active": true, "kinetic_energy": "F 63%, Li 30%", "motion": "stretches Li–F and Fe–F"}, {"frequency_cm-1": 494, "symmetry": "A1 (∥ c)", "relative_intensity": 61, "raman_active": true, "kinetic_energy": "F 65%, Fe 21%", "motion": "stretches Fe–F"}, {"frequency_cm-1": 500, "symmetry": "B2 (∥ b)", "relative_intensity": 0, "raman_active": true, "kinetic_energy": "F 64%, Fe 18%, Li 18%", "motion": "stretches Fe–F"}, {"frequency_cm-1": 506, "symmetry": "A2", "relative_intensity": null, "raman_active": true, "kinetic_energy": "F 57%, Li 25%, Fe 17%", "motion": "stretches Fe–F"}, {"frequency_cm-1": 512, "symmetry": "A1 (∥ c)", "relative_intensity": 6, "raman_active": true, "kinetic_energy": "F 58%, Fe 27%, Li 16%", "motion": "stretches Fe–F"}, {"frequency_cm-1": 516, "symmetry": "B1 (∥ a)", "relative_intensity": 0, "raman_active": true, "kinetic_energy": "F 49%, Li 31%, Fe 20%", "motion": "stretches Fe–F and Li–F"}, {"frequency_cm-1": 530, "symmetry": "A1 (∥ c)", "relative_intensity": 0, "raman_active": true, "kinetic_energy": "F 96%", "motion": "stretches Fe–F"}, {"frequency_cm-1": 538, "symmetry": "A1 (∥ c)", "relative_intensity": 2, "raman_active": true, "kinetic_energy": "Li 71%, F 15%", "motion": "stretches Li–F"}, {"frequency_cm-1": 539, "symmetry": "B2 (∥ b)", "relative_intensity": 0, "raman_active": true, "kinetic_energy": "F 64%, Fe 19%, Li 17%", "motion": "stretches Fe–F"}, {"frequency_cm-1": 543, "symmetry": "B1 (∥ a)", "relative_intensity": 5, "raman_active": true, "kinetic_energy": "Li 61%, Fe 22%, F 17%", "motion": "stretches Li–F and Fe–F"}, {"frequency_cm-1": 543, "symmetry": "A2", "relative_intensity": null, "raman_active": true, "kinetic_energy": "F 63%, Li 21%, Fe 16%", "motion": "stretches Fe–F"}, {"frequency_cm-1": 568, "symmetry": "A2", "relative_intensity": null, "raman_active": true, "kinetic_energy": "F 53%, Fe 33%", "motion": "stretches Fe–F"}, {"frequency_cm-1": 586, "symmetry": "B1 (∥ a)", "relative_intensity": 1, "raman_active": true, "kinetic_energy": "F 59%, Li 41%", "motion": "stretches Li–F"}, {"frequency_cm-1": 611, "symmetry": "A2", "relative_intensity": null, "raman_active": true, "kinetic_energy": "Li 45%, F 45%", "motion": "stretches Li–F"}, {"frequency_cm-1": 616, "symmetry": "B2 (∥ b)", "relative_intensity": 3, "raman_active": true, "kinetic_energy": "Li 47%, F 44%", "motion": "stretches Li–F"}]}, "ground_state": {"method": "r²SCAN+U", "program": "dft", "energy_above_hull_meV_per_atom": 0, "magnetic_order": "ferromagnetic", "kind_of_order_is_decided_in_this_method": false}, "notes_on_the_results": {"notes": ["The second strongest line, at 267 cm⁻¹, is 94% as strong as the strongest, so a small error could make them change places.", "The Born charges, as means over directions and each element's atoms, are 1.10 for Li, 3.19 for Fe and −1.08 for F. A line's dipole needn't follow from the mean Born charges, since their principal values run from −1.64 to −0.70 for F.", "The remaining notes are on the crystal's structure and ground state.", "The magnetic order is undecided, since the lowest states are too close to rank with confidence.", "The gap depends on the order: in r²SCAN+U and on the same k-points, another state, with opposed spins and no net moment, has a gap that is 0.05 eV wider."]}, "run_times": {"this_property": ["r²SCAN+U finite-difference Γ-point phonons with their ground state (40 atoms, 24 k-points, spin-polarised): 20 min on 16 vCPUs (Intel Xeon).", "r²SCAN+U single point with Berry-phase polarisation, 61 runs (40 atoms, 45 k-points, spin-polarised): 16 to 74 s each on 16 vCPUs, summing to 44 min.", "HSE06 single point (40 atoms, 12 k-points, spin-polarised): 1.8 min on 16 vCPUs (Intel Xeon).", "HSE06 DFPT permittivity and Born charges with their ground state (40 atoms, 12 k-points, further k-points of its own for the field's response, spin-polarised): 9.1 min on 32 vCPUs (Intel Xeon).", "Together these used 22 vCPU-hours."]}}